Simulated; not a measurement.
{"material": "amorphous SiO₂/largely crystalline HfO₂ with an oxide layer of Zr", "family": "dipole layers between amorphous silica and largely crystalline hafnia", "design": {"dopant": "Zr", "codopant": null, "share": 50}, "added_cations_1e14_per_cm2": {"Zr": 7.26}, "method": "Learned potentials made this structure. NEP89 quenched the two films, and PET-MAD relaxed them, and then, with every mass set to 25 u, melted the middle of the stack at 5000 K, held it at 3200 K for 4.5 ps, cooled it to 1400 K in 9 ps and then to 100 K, and relaxed it. r²SCAN at 500 eV (PAW, Γ point, dipole correction) then relaxed it for up to 12 steps, towards 0.12 eV/Å. Atoms tagged 0 stayed where the potentials put them, and those tagged 2 moved as one body. The undoped stacks' and crystalline oxides' values were calculated beforehand in the DFT code, with the same PAW files. A threshold shift is the vacuum step of a blank, which is the same stack with a layer of HfO₂, less this stack's.", "check_against_measurements": "This method missed its check: for six elements, differences between mean shifts were 0.32 V off, where 0.25 was allowed and predicting no change gives 0.44. That supports a large change's direction, and not its size. The other quantities are unchecked. No measured shift was compared for Zr.", "limits": "There is no silicon channel, gate metal or fixed charge, and the layer was put at the interface by hand. The potentials have no explicit long-range electrostatics. PET-MAD's energies favour large dipoles more than r²SCAN's do, so it probably exaggerates differences between layers. The slab's free faces can set its gap. The melt's height is fixed by an assumed volume for each oxide, which the added thickness mostly repeats.", "note": "This is one small glass. Its step scatters from glass to glass by 0.6 to 1.2 V, depending on the layer, so only the mean of many is a prediction. A state's shares are as the DFT code divides it among the atoms, and another division would give other shares.", "zero_of_the_shifts": "The blank only adds HfO₂ to HfO₂, which should shift nothing, yet its vacuum step lies 0.26 ± 0.05 V from that of the stack with no layer, for an unknown cause. So the zero of these shifts is unsure by about that much, and those from the blank were mostly more negative than the measured ones. This layer's mean shift is negative from the blank and positive from the stack with no layer, so the calculation doesn't show which way it moves a threshold.", "threshold_shift_of_all_cells_V": {"mean": -0.075, "standard_error": 0.065, "cells": 125, "mean_from_the_stack_with_no_layer": 0.199}, "r2SCAN": {"vacuum_step_hafnia_less_silica_eV": -2.116, "slab_gap_eV": 4.075, "highest_filled_state_shares": {"O": 0.96, "Si": 0.01, "Hf": 0.01, "Zr": 0.02}, "lowest_empty_state_shares": {"O": 0.4, "Si": 0.0, "Hf": 0.59, "Zr": 0.01}, "threshold_shift_V": 0.751, "largest_force_left_eV_per_angstrom": 0.347, "dopants": {"Zr": {"effective_coordination_number": 4.84, "oxygen_bond_angstrom": 2.061, "share_of_its_oxygens_on_Si": 0.41, "share_of_its_oxygens_on_Hf": 0.37}}, "Si_O_Si_bridges": 42, "oxygens_on_one_Si": 12, "O_O_bonds": 0}, "structure_from_the_learned_potentials": {"cell_angstrom": [10.5, 10.5, 29.0], "elements": "O O O O O Si Si O Si Si Si Si O O O O O O Si O O O Si O Si Si O Si Si O O O O O O Si O O O O Si O O O O Si Si Si O O O Si Si Si O O O O O O O Si O O O Si O O Si Si O O Hf O O O Hf Hf O O O O Hf O O Hf O O Hf O Hf O O O Hf O O O O O Hf Hf O O O O O O O Hf O O O O O O O Hf Hf Hf Hf O O O O O Hf O O Hf Hf O O Hf Hf O O Hf Hf O Hf Hf O O O O Zr O Zr Zr O Zr O O Zr O O O O Zr O O O Zr O O O Zr", "tags": "000111011101001011000011101100111010001100010100101011000010011110001111122112112121112111222211122221122222211211121122211122222212112112111221111111111111111111111111", "positions_angstrom": [[0.65, 7.372, 8.468], [7.923, 1.244, 8.697], [8.606, 9.774, 5.684], [2.821, 3.739, 10.346], [3.405, 9.344, 14.141], [7.806, 6.965, 9.828], [7.054, 9.508, 6.126], [6.673, 6.622, 10.94], [8.47, 2.756, 9.005], [5.333, 5.948, 11.62], [3.577, 5.791, 7.059], [4.966, 9.812, 13.819], [9.646, 9.429, 7.991], [1.666, 3.479, 5.132], [8.105, 8.572, 9.918], [0.365, 2.667, 7.23], [9.371, 6.878, 14.11], [2.316, 5.45, 14.168], [6.63, 6.561, 6.862], [2.725, 1.775, 6.753], [2.504, 6.864, 6.46], [7.392, 6.573, 8.306], [2.697, 2.536, 11.403], [1.361, 1.681, 11.121], [6.951, 3.382, 11.65], [6.426, 0.661, 8.434], [5.64, 0.397, 9.79], [0.241, 6.872, 9.967], [10.016, 9.482, 6.423], [9.395, 3.806, 5.359], [10.012, 2.563, 9.506], [9.253, 6.197, 10.058], [5.265, 9.996, 12.23], [0.58, 0.2, 6.24], [6.469, 1.846, 11.856], [1.262, 1.297, 7.243], [8.175, 3.65, 7.672], [7.003, 2.709, 5.433], [7.616, 3.482, 10.17], [4.072, 6.123, 10.619], [0.353, 3.848, 6.083], [1.536, 0.612, 8.672], [5.041, 6.431, 7.15], [3.922, 1.54, 11.298], [3.737, 4.37, 6.313], [0.051, 7.004, 15.234], [5.783, 1.675, 5.742], [3.136, 2.977, 5.748], [5.148, 6.289, 18.305], [4.432, 2.27, 5.015], [2.64, 3.167, 12.869], [7.929, 3.869, 6.086], [2.804, 5.319, 10.066], [0.455, 1.271, 9.877], [6.676, 9.743, 7.699], [6.801, 7.912, 5.957], [5.627, 1.62, 7.376], [6.175, 0.134, 5.3], [4.786, 6.574, 13.001], [0.434, 5.36, 6.7], [0.163, 8.031, 6.007], [9.548, 9.27, 9.628], [9.843, 0.193, 10.302], [5.648, 4.355, 11.723], [0.085, 8.37, 10.546], [0.928, 6.899, 6.913], [2.892, 5.455, 8.49], [7.207, 5.324, 5.975], [5.346, 0.822, 11.315], [1.604, 4.012, 13.763], [1.404, 5.962, 10.61], [6.234, 3.556, 16.906], [10.381, 2.554, 18.82], [1.596, 0.139, 21.972], [10.341, 8.244, 23.982], [6.804, 6.512, 20.359], [6.852, 7.822, 18.72], [3.344, 1.556, 22.456], [1.429, 1.189, 18.457], [10.28, 1.272, 20.393], [6.845, 0.186, 23.927], [1.565, 8.926, 18.076], [10.342, 6.804, 22.459], [5.19, 0.776, 14.485], [6.831, 7.414, 16.692], [8.573, 5.071, 19.853], [5.092, 7.919, 22.169], [3.314, 9.23, 19.958], [1.585, 10.272, 19.881], [6.699, 4.009, 19.724], [5.093, 9.392, 23.557], [8.604, 5.39, 21.973], [3.343, 0.186, 23.928], [8.59, 7.916, 22.171], [3.111, 2.317, 18.497], [3.304, 1.217, 20.317], [8.987, 2.624, 15.303], [6.839, 8.245, 23.985], [5.092, 2.67, 22.165], [6.844, 5.435, 23.928], [5.093, 4.142, 23.556], [1.628, 5.196, 19.797], [6.843, 9.303, 20.21], [10.346, 5.435, 23.932], [3.343, 5.437, 23.93], [3.344, 8.246, 23.983], [8.604, 0.139, 21.973], [1.595, 5.389, 21.973], [10.345, 0.184, 23.93], [10.179, 7.823, 18.447], [8.942, 1.147, 18.191], [8.593, 2.667, 22.17], [0.014, 6.547, 20.151], [10.348, 9.221, 20.01], [1.411, 7.825, 14.848], [1.592, 7.917, 22.172], [0.378, 0.14, 15.932], [3.405, 7.793, 18.42], [3.341, 6.806, 22.458], [6.84, 6.806, 22.459], [1.593, 9.392, 23.558], [5.171, 8.964, 18.388], [1.579, 3.265, 15.211], [3.442, 3.946, 19.742], [5.098, 0.143, 21.972], [10.345, 2.995, 23.98], [8.593, 9.39, 23.558], [6.841, 2.996, 23.981], [1.596, 2.667, 22.168], [1.595, 4.141, 23.557], [8.6, 10.371, 19.883], [3.345, 2.995, 23.982], [7.009, 1.313, 20.186], [5.066, 5.144, 19.954], [6.842, 1.557, 22.457], [8.564, 6.46, 18.479], [1.445, 3.733, 18.157], [8.596, 4.141, 23.557], [5.091, 10.417, 19.836], [8.747, 3.668, 18.324], [7.129, 2.384, 18.361], [10.344, 1.554, 22.456], [5.094, 5.392, 21.971], [10.401, 4.02, 20.209], [8.507, 9.004, 18.342], [9.822, 7.859, 16.42], [2.237, 4.741, 16.34], [3.33, 6.511, 20.284], [2.112, 9.696, 15.993], [7.723, 7.919, 14.974], [5.844, 8.557, 14.372], [5.051, 1.686, 16.206], [0.146, 4.23, 13.165], [0.238, 5.478, 15.801], [5.996, 5.475, 16.4], [8.295, 9.788, 14.855], [3.692, 3.274, 16.828], [7.962, 3.806, 12.805], [3.401, 0.588, 16.709], [9.018, 4.388, 14.334], [3.435, 8.055, 16.43], [6.905, 1.057, 16.752], [1.928, 6.25, 18.063], [3.495, 7.169, 14.438], [7.32, 5.568, 14.95], [4.154, 5.688, 15.759], [5.073, 1.558, 18.48], [8.951, 0.762, 15.959]]}, "structure_after_r2SCAN": {"cell_angstrom": [10.5, 10.5, 29.0], "elements": "O O O O O Si Si O Si Si Si Si O O O O O O Si O O O Si O Si Si O Si Si O O O O O O Si O O O O Si O O O O Si Si Si O O O Si Si Si O O O O O O O Si O O O Si O O Si Si O O Hf O O O Hf Hf O O O O Hf O O Hf O O Hf O Hf O O O Hf O O O O O Hf Hf O O O O O O O Hf O O O O O O O Hf Hf Hf Hf O O O O O Hf O O Hf Hf O O Hf Hf O O Hf Hf O Hf Hf O O O O Zr O Zr Zr O Zr O O Zr O O O O Zr O O O Zr O O O Zr", "tags": "000111011101001011000011101100111010001100010100101011000010011110001111122112112121112111222211122221122222211211121122211122222212112112111221111111111111111111111111", "positions_angstrom": [[0.65, 7.372, 8.468], [7.923, 1.244, 8.697], [8.606, 9.774, 5.684], [2.858, 3.677, 10.348], [3.972, 9.376, 14.477], [7.861, 6.966, 9.799], [7.054, 9.508, 6.126], [6.739, 6.6, 10.897], [8.497, 2.749, 8.995], [5.463, 5.925, 11.65], [3.577, 5.791, 7.059], [5.459, 9.845, 13.974], [9.646, 9.429, 7.991], [1.666, 3.479, 5.132], [8.152, 8.566, 9.926], [0.365, 2.667, 7.23], [9.976, 6.9, 14.701], [2.922, 5.374, 14.345], [6.63, 6.561, 6.862], [2.725, 1.775, 6.753], [2.504, 6.864, 6.46], [7.392, 6.573, 8.306], [2.763, 2.494, 11.436], [1.41, 1.658, 11.148], [7.12, 3.355, 11.687], [6.426, 0.661, 8.434], [5.679, 0.394, 9.82], [0.292, 6.861, 9.966], [10.016, 9.482, 6.423], [9.395, 3.806, 5.359], [10.037, 2.545, 9.514], [9.299, 6.192, 10.053], [5.475, 10.045, 12.358], [0.58, 0.2, 6.24], [6.579, 1.845, 11.863], [1.262, 1.297, 7.243], [8.175, 3.65, 7.672], [7.003, 2.709, 5.433], [7.682, 3.5, 10.176], [4.143, 5.977, 10.705], [0.353, 3.848, 6.083], [1.536, 0.612, 8.672], [5.041, 6.431, 7.15], [3.994, 1.491, 11.369], [3.737, 4.37, 6.313], [0.818, 7.067, 15.597], [5.783, 1.675, 5.742], [3.136, 2.977, 5.748], [5.922, 6.267, 18.557], [4.432, 2.27, 5.015], [2.775, 3.131, 12.904], [7.929, 3.869, 6.086], [2.85, 5.263, 10.073], [0.492, 1.264, 9.893], [6.676, 9.743, 7.699], [6.801, 7.912, 5.957], [5.627, 1.62, 7.376], [6.175, 0.134, 5.3], [5.069, 6.672, 13.021], [0.434, 5.36, 6.7], [0.163, 8.031, 6.007], [9.593, 9.263, 9.627], [9.884, 0.18, 10.319], [5.872, 4.37, 11.904], [0.129, 8.357, 10.555], [0.928, 6.899, 6.913], [2.892, 5.455, 8.49], [7.207, 5.324, 5.975], [5.445, 0.816, 11.359], [2.043, 4.038, 14.002], [1.454, 5.938, 10.597], [6.976, 3.551, 17.205], [11.195, 2.554, 19.112], [2.444, 0.124, 22.284], [11.188, 8.23, 24.294], [7.644, 6.526, 20.623], [7.716, 7.826, 18.948], [4.191, 1.541, 22.767], [2.286, 1.247, 18.794], [11.095, 1.282, 20.688], [7.692, 0.171, 24.238], [2.464, 9.035, 18.515], [11.189, 6.79, 22.77], [5.877, 0.742, 14.689], [7.591, 7.331, 16.9], [9.408, 5.087, 20.136], [5.939, 7.904, 22.48], [4.198, 9.237, 20.322], [2.453, 10.304, 20.2], [7.506, 4.013, 20.013], [5.94, 9.377, 23.868], [9.451, 5.376, 22.284], [4.19, 0.172, 24.24], [9.437, 7.902, 22.482], [3.949, 2.376, 18.851], [4.144, 1.23, 20.638], [9.447, 2.498, 15.371], [7.686, 8.23, 24.296], [5.94, 2.655, 22.476], [7.692, 5.42, 24.239], [5.94, 4.127, 23.867], [2.448, 5.204, 20.136], [7.678, 9.285, 20.467], [11.193, 5.421, 24.244], [4.19, 5.422, 24.242], [4.191, 8.232, 24.294], [9.451, 0.124, 22.284], [2.442, 5.374, 22.284], [11.192, 0.17, 24.242], [11.107, 7.812, 18.829], [9.732, 1.16, 18.467], [9.44, 2.653, 22.482], [0.794, 6.524, 20.553], [11.191, 9.236, 20.346], [2.056, 7.834, 14.853], [2.44, 7.902, 22.483], [1.087, 0.299, 16.243], [4.198, 7.823, 18.729], [4.189, 6.792, 22.769], [7.688, 6.791, 22.77], [2.44, 9.377, 23.869], [5.996, 8.945, 18.648], [2.148, 3.264, 15.444], [4.283, 3.988, 20.048], [5.945, 0.128, 22.283], [11.192, 2.98, 24.291], [9.441, 9.376, 23.869], [7.688, 2.981, 24.293], [2.443, 2.653, 22.48], [2.443, 4.126, 23.869], [9.437, 10.365, 20.166], [4.192, 2.98, 24.293], [7.828, 1.307, 20.477], [5.912, 5.189, 20.258], [7.689, 1.543, 22.768], [9.45, 6.47, 18.742], [2.269, 3.778, 18.466], [9.444, 4.126, 23.868], [5.93, 10.389, 20.135], [9.548, 3.669, 18.631], [7.91, 2.391, 18.645], [11.192, 1.539, 22.767], [5.941, 5.377, 22.282], [11.224, 4.01, 20.501], [9.367, 8.991, 18.627], [11.14, 8.112, 16.841], [2.912, 4.658, 16.58], [4.192, 6.528, 20.606], [2.708, 9.624, 16.302], [8.193, 7.854, 15.089], [6.394, 8.572, 14.4], [5.749, 1.538, 16.484], [0.533, 4.365, 13.563], [1.145, 5.639, 16.279], [6.596, 5.413, 16.659], [8.965, 9.607, 15.282], [4.426, 3.141, 17.047], [8.257, 3.644, 12.791], [4.154, 0.41, 16.942], [9.254, 4.186, 14.364], [4.008, 7.957, 16.711], [7.651, 1.032, 17.06], [2.604, 6.374, 18.522], [4.018, 7.145, 14.649], [7.741, 5.503, 15.036], [4.77, 5.634, 15.986], [5.85, 1.523, 18.765], [9.637, 0.695, 16.223]]}, "run_times": ["melt and quench of 2 cells with the learned potential PET-MAD, 64 runs (168 atoms): 2,068 to 5,684 s each on 4 vCPUs (AMD EPYC, Intel Xeon).", "r²SCAN relaxation, 127 runs (168 atoms): 86 to 1,013 s each on 16 vCPUs (AMD EPYC, Intel Xeon).", "HSE06 single point, 4 runs (168 atoms): 453 to 601 s each on 16 vCPUs (AMD EPYC)."]}